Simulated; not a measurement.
{"formula": "C11H14O8", "space_group": "P2_1", "property": "orbital make-up of the electronic states", "method": {"name": "r²SCAN+rVV10, with Löwdin's projections of the states", "program": "our DFT code", "known_error": "In our tests on 61 crystals, our DFT code and VASP agreed within 0.05 eV on a centre and 1 point on a share nine times in ten, but another choice of orbitals often changes a share by 10 to 60% of itself, and typically moves a centre by 0.1 eV, or by 0.3 for an early metal's d and 0.7 for a metal's p."}, "notes": ["Our DFT code projects the states on free atoms' orbitals, made orthogonal by Löwdin's method, and our own script averages over energy, so counts and shares are approximate.", "A shell's centre is the mean energy of the middle 80% of its filled states, over all its element's atoms, and its marks are the means around their 10% and 90% points. Its count includes its share of the bonds, so a formally empty shell has one too.", "What a shell has below the lowest energy that is counted, as in the 2s bands of N, O and F, is left out, so its count can be short.", "Energies are from the valence-band top, and states are counted down to −12 eV. A shell may have gaps between its marks, so its centre is a mean and needn't be a level. Weight in a distant band can pull a mark far out, and the centre too.", "The shares of the highest filled and the lowest empty state are means over any states that are degenerate with them. Those within 0.3 eV can differ, since a flatter band nearby can outweigh that state.", "The rest of the states lies in shells that aren't named, such as most elements' outer s, or in no orbital, as between the atoms.", "The remaining notes are on the crystal's structure and ground state.", "In a crystal of molecules, the gap in r²SCAN+rVV10 was typically 35 to 45% narrower than by G₀W₀ in our tests."], "structure": {"cell": {"a": 7.855, "b": 9.958, "c": 7.934, "beta": 100.14}, "sites": [["C", "2a", 0.0206, 0, 0.1036], ["C", "2a", 0.0403, 0.2703, 0.5152], ["C", "2a", 0.1651, 0.7663, 0.3013], ["C", "2a", 0.2247, 0.3929, 0.0496], ["C", "2a", 0.2163, 0.9905, 0.1491], ["C", "2a", 0.2873, 0.8531, 0.2171], ["C", "2a", 0.2967, 0.0073, 0.9859], ["C", "2a", 0.3396, 0.7847, 0.0627], ["C", "2a", 0.4256, 0.053, 0.5622], ["C", "2a", 0.4081, 0.5945, 0.6782], ["C", "2a", 0.4348, 0.032, 0.3763], ["H", "2a", 0.0235, 0.6948, 0.573], ["H", "2a", 0.0972, 0.3476, 0.4459], ["H", "2a", 0.1369, 0.2233, 0.6127], ["H", "2a", 0.2495, 0.3081, 0.1364], ["H", "2a", 0.2707, 0.4867, 0.1114], ["H", "2a", 0.2366, 0.7215, -0.0044], ["H", "2a", 0.2816, 0.3752, 0.9361], ["H", "2a", 0.3095, 0.0063, 0.5924], ["H", "2a", 0.2906, 0.5509, 0.605], ["H", "2a", 0.4242, 0.1601, 0.5904], ["H", "2a", 0.4077, 0.577, 0.8137], ["H", "2a", 0.407, 0.7026, 0.6547], ["H", "2a", 0.4596, 0.7286, 0.0967], ["H", "2a", 0.4608, 0.5088, 0.3586], ["O", "2a", 0.0382, 0.3992, 1.0001], ["O", "2a", 0.0649, 0.5858, 0.8448], ["O", "2a", 0.0845, 0.8403, 0.4022], ["O", "2a", 0.1473, 0.6466, 0.2792], ["O", "2a", 0.2785, 0.0839, 0.2753], ["O", "2a", 0.2995, 0.1092, 0.9056], ["O", "2a", 0.3698, 0.8924, 0.9478], ["O", "2a", 0.4342, 0.8894, 0.3393]], "relaxed_in": "r²SCAN+rVV10", "starting_structure": "a measured one from the Crystallography Open Database"}, "values": {"filled_shells": {"C 2p": {"electrons_per_atom": 2.5, "centre_eV": -4.98, "lower_mark_eV": -8.9, "upper_mark_eV": -2.1}, "H 1s": {"electrons_per_atom": 0.7, "centre_eV": -4.66, "lower_mark_eV": -9.9, "upper_mark_eV": -2.2}, "O 2p": {"electrons_per_atom": 4.4, "centre_eV": -3.64, "lower_mark_eV": -7.7, "upper_mark_eV": -0.7}}, "shares_within_0.3_eV_of_the_valence_band_top_percent": {"O 2p": 73, "C 2p": 20, "H 1s": 2, "the rest": 5}, "shares_within_0.3_eV_of_the_conduction_band_bottom_percent": {"C 2p": 51, "O 2p": 40, "H 1s": 2, "the rest": 8}, "shares_of_the_highest_filled_state_percent": {"O 2p": 70, "C 2p": 23, "H 1s": 2, "the rest": 5}, "shares_of_the_lowest_empty_state_percent": {"C 2p": 51, "O 2p": 39, "H 1s": 2, "the rest": 8}}, "ground_state": {"method": "r²SCAN+rVV10", "program": "our DFT code", "energy_above_hull_meV_per_atom": 244, "magnetic_order": "none"}, "notes_on_the_results": {"notes": ["The remaining notes are on the crystal's structure and ground state.", "Its volume ends 6% smaller than in the measured structure from which it began. The calculation leaves out thermal and zero-point expansion."]}, "run_times": {"this_property": ["Our DFT code, r²SCAN+rVV10 single point with density of states (66 atoms, 48 k-points, 294-point k-mesh for the density of states): 3.4 min on 16 vCPUs (AMD EPYC)."]}}